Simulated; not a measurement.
{"reaction": "Hf(NMe2)4(OMe2) → Hf(NMe2)4 + Me2O", "what": "Loss of OMe2 from (dimethyl ether)tetrakis(dimethylamido)hafnium as a neutral molecule, in the gas", "ligands": {"NMe2": "dimethylamido", "OMe2": "dimethyl ether"}, "about": "Each species is calculated as one uncharged molecule in vacuum, in its lowest form found, whatever its form in a real solid, liquid or vapour. Molecules are chosen to fill series, and some have never been made.", "series": ["Loss of OMe2 from M(NMe2)4(OMe2) as a neutral molecule, in the gas", "Loss of L from Hf(NMe2)4L as a neutral molecule, in the gas", "Loss of OMe2 from Hf(OMe2)Z4 as a neutral molecule, in the gas"], "method": {"program": "The DFT code, in Gaussian basis sets, with all electrons and scalar relativity (X2C).", "structures": "Shapes, conformers and spins were searched with the learned potential OrbMol-v2. The lowest few of each spin were then relaxed in PBE0-D3(BJ), which also gave the harmonic vibrations. That used x2c-TZVPPall on C and H, and the energies' basis on other atoms.", "energies": "Single points on those structures, each with a search for lower electronic states, in x2c-TZVPPall (quadruple zeta from K on) with added diffuse functions, and with no counterpoise correction. Open shells are unrestricted, and so is a singlet where that lowers it. Each species has the spin that is lowest in ωB97M-V, which is the main method. ωB97M(2) is a double hybrid.", "thermal_terms": "An ideal gas at 1 bar, of rigid rotors with PBE0-D3(BJ)'s unscaled harmonic vibrations. The entropy of modes under about 100 cm⁻¹ is damped by Grimme's formula. Only one conformer counts, so entropies and free energies of floppy molecules are rough. All the methods share these terms, and the spin–orbit shift.", "charges_and_bond_orders": "Intrinsic charges and spin populations come from the DFT code's own form of intrinsic atomic orbitals, and bond orders are Wiberg–Mayer indices in similar orbitals.", "spin_orbit_coupling": "Its shift is that of self-consistent two-component PBE0, in a triple-zeta basis with spin–orbit core potentials on heavy atoms. A light degenerate radical has its first-order lowering instead, and a free F, Cl or Br atom has its hydride's shift plus that lowering (an atom's from the DFT code's built-in PBE atom)."}, "check_against_measurements": "This reaction counts as unchecked, as the check had too few cases like it. On 25 measured binding enthalpies of neutral ligands (mostly CO on transition metals, and amines and ethers on group 13), ωB97M-V is off by a mean of 13 kJ/mol (12%), and misses the marks that were set beforehand.", "check_of_the_search": "Of 139 random reactions that were searched again, with 2.5 times the effort and other random starts, 0 of 263 species and 2 of 32 saddles came out over 4 kJ/mol lower. The largest fall in a barrier was 41 kJ/mol (13%). The reaction enthalpies moved by a mean of 0.1 kJ/mol (0.04%). That leaves out 1 whose repeat hadn't ended.", "products_less_reactants": {"enthalpy_at_298_K_kJ_per_mol": {"ωB97M-V": 46.6, "PBE0-D3(BJ)": 35.5, "r²SCAN-D4": 38.8, "ωB97M(2)": 45.6}, "agreement": "The 4 values agree on its sign. They span 11 kJ/mol, or 24% of ωB97M-V's.", "its_parts_kJ_per_mol": {"ωB97M-V electronic energy": 52.6, "spin–orbit shift": -0.2, "PBE0-D3(BJ) zero-point energy": -6.9, "heating to 298 K": 1.0}, "PBE0-D3(BJ)_entropy_at_298_K_J_per_mol_K": 184, "ωB97M-V_Gibbs_energy_at_1_bar_kJ_per_mol": {"298 K": -8, "500 K": -45, "700 K": -81}, "D3(BJ)_dispersion's_part_of_PBE0's_value_kJ_per_mol": 30.0}, "the_broken_bond_in_PBE0-D3(BJ)": {"ligand": "OMe2", "distances_Å": {"Hf–O": 2.504}, "bond_order": 0.18, "relaxed_force_constant_N_per_m": 35, "ligand's_intrinsic_charge_e": 0.1, "ligand's_Bader_charge_e": 0.0, "electronic_energy_to_part_the_unrelaxed_fragments_kJ_per_mol": 72, "their_relaxation_afterwards_kJ_per_mol": {"the rest": -29, "the ligand": -2}}, "ceilings_on_the_rate": {"method": "A rough ceiling, as no path was searched: the equilibrium constant, times the rate at which the two products would rejoin if every collision of hard spheres 5 Å across did so, and at most kT/h. A barrier to rejoining, a change of spin or the need to line up makes the real rate lower, perhaps by powers of ten. It's the forward rate alone, in the high-pressure limit, so a small molecule at a reactor's pressure can be far slower, and a surface far faster. The rates aren't checked against measurements, and an error of 10 kJ/mol changes one 8-fold at 300 °C. The methods share their entropies, whose error can be tenfold too, and isn't in the spread.", "200 °C": "In every method it's at the cap that kT/h sets, 10^13.0 per s, so the energies don't limit it.", "300 °C": "In every method it's at the cap that kT/h sets, 10^13.1 per s, so the energies don't limit it.", "400 °C": "In every method it's at the cap that kT/h sets, 10^13.1 per s, so the energies don't limit it."}, "species": [{"species": "Hf(NMe2)4(OMe2)", "name": "(dimethyl ether)tetrakis(dimethylamido)hafnium", "formula": "C10H30HfN4O", "spin": "singlet", "starts_relaxed": {"by the learned potential": 56, "by DFT, until clearly higher": 2}, "in_PBE0-D3(BJ)": {"bonds_to_the_centre": [{"ligand": "NMe2", "count": 2, "distances_Å": {"Hf–N": 2.048}, "bond_order": 0.91, "relaxed_force_constant_N_per_m": 282, "ligand's_intrinsic_charge_e": -0.35}, {"ligand": "NMe2", "count": 2, "distances_Å": {"Hf–N": 2.062}, "bond_order": 0.9, "relaxed_force_constant_N_per_m": 267, "ligand's_intrinsic_charge_e": -0.38}, {"ligand": "OMe2", "count": 1, "distances_Å": {"Hf–O": 2.504}, "bond_order": 0.18, "relaxed_force_constant_N_per_m": 35, "ligand's_intrinsic_charge_e": 0.1}], "angles_degrees": {"N–Hf–N": [95, 99, 118, 119], "N–Hf–O": [82, 83, 178]}, "centre's_charge_e": {"intrinsic": 1.37, "Bader": 2.49}, "dipole_moment_D": 3.22, "highest_filled_level_eV": -5.23, "orbital_gap_eV": 4.88, "zero_point_energy_kJ_per_mol": 1068.2, "entropy_at_298_K_J_per_mol_K": 712, "strongest_harmonic_infrared_bands_[cm⁻¹,km/mol]": [[990, 528], [2945, 616], [2952, 480], [2971, 235], [2979, 266]], "atoms_Å": "Hf 0.000 0.000 0.000; C -2.941 0.739 -0.952; N -1.895 -0.222 -0.743; C -2.307 -1.543 -1.148; H -3.243 0.797 -2.010; H -2.617 1.733 -0.642; H -3.851 0.488 -0.382; H -2.575 -1.582 -2.215; H -3.184 -1.892 -0.582; H -1.506 -2.271 -0.987; C 2.170 -1.547 -1.663; N 1.067 -0.625 -1.650; C 0.637 -0.307 -2.989; H 1.907 -2.495 -2.156; H 2.502 -1.784 -0.650; H 3.042 -1.146 -2.206; H -0.240 0.344 -2.973; H 0.364 -1.210 -3.557; H 1.427 0.205 -3.562; C -0.728 2.592 1.513; N -0.160 2.020 0.323; C 0.088 3.012 -0.688; H -0.062 3.338 1.976; H -1.683 3.104 1.312; H -0.923 1.821 2.264; H -0.832 3.541 -0.984; H 0.800 3.782 -0.351; H 0.506 2.556 -1.591; C 0.798 -2.256 2.039; N -0.149 -1.253 1.632; C -1.361 -1.336 2.408; H 1.077 -2.160 3.101; H 0.398 -3.274 1.913; H 1.720 -2.191 1.457; H -1.822 -2.333 2.343; H -2.099 -0.613 2.054; H -1.179 -1.137 3.476; C 3.156 1.144 0.124; O 2.305 0.338 0.918; C 2.359 0.732 2.277; H 3.043 0.821 -0.907; H 4.194 1.024 0.448; H 2.867 2.196 0.209; H 3.373 0.599 2.665; H 1.660 0.105 2.825; H 2.063 1.780 2.378"}}, {"species": "Hf(NMe2)4", "name": "tetrakis(dimethylamido)hafnium (TDMAH)", "formula": "C8H24HfN4", "spin": "singlet", "starts_relaxed": {"by the learned potential": 32, "by DFT, until clearly higher": 2}, "in_PBE0-D3(BJ)": {"bonds_to_the_centre": [{"ligand": "NMe2", "count": 4, "distances_Å": {"Hf–N": 2.037}, "bond_order": 0.95, "relaxed_force_constant_N_per_m": 295, "ligand's_intrinsic_charge_e": -0.35}], "angles_degrees": {"N–Hf–N": [109, 110]}, "centre's_charge_e": {"intrinsic": 1.38, "Bader": 2.45}, "dipole_moment_D": 0.01, "highest_filled_level_eV": -5.77, "orbital_gap_eV": 5.47, "zero_point_energy_kJ_per_mol": 851.6, "entropy_at_298_K_J_per_mol_K": 632, "strongest_harmonic_infrared_bands_[cm⁻¹,km/mol]": [[989, 544], [1214, 177], [1290, 211], [2962, 997], [2994, 418]], "atoms_Å": "Hf 0.000 0.000 0.000; C -2.978 0.730 -0.700; N -1.653 0.371 -1.131; C -1.562 0.243 -2.564; H -3.298 1.694 -1.122; H -3.725 -0.018 -1.006; H -3.022 0.812 0.388; H -2.258 -0.514 -2.956; H -0.553 -0.059 -2.868; H -1.789 1.190 -3.077; C 2.290 -1.946 -0.928; N 0.897 -1.706 -0.658; C 0.079 -2.859 -0.944; H 2.461 -2.215 -1.982; H 2.885 -1.056 -0.715; H 2.688 -2.770 -0.318; H -0.980 -2.644 -0.759; H 0.353 -3.722 -0.319; H 0.166 -3.176 -1.994; C 2.376 1.677 0.791; N 1.301 1.558 -0.163; C 1.300 2.635 -1.117; H 2.343 0.863 1.524; H 2.324 2.622 1.354; H 3.363 1.642 0.306; H 0.472 2.526 -1.822; H 1.192 3.615 -0.628; H 2.233 2.668 -1.699; C -0.897 0.944 2.714; N -0.543 -0.226 1.950; C -0.604 -1.430 2.736; H -0.818 1.850 2.104; H -1.929 0.893 3.092; H -0.238 1.082 3.585; H -0.325 -2.298 2.136; H 0.078 -1.389 3.599; H -1.614 -1.607 3.134"}}, {"species": "Me2O", "name": "dimethyl ether", "formula": "C2H6O", "smiles": "COC", "spin": "singlet"}], "run_times": ["search over shapes, conformers and spins, with the learned potential OrbMol-v2, 3 runs (9 to 46 atoms): 13 to 1,305 s each on 4 vCPUs (AMD EPYC).", "PBE0-D3(BJ) relaxations and vibrations, in the DFT code, 2 runs (37 to 46 atoms): 608 to 1,397 s each on 16 vCPUs (AMD EPYC).", "single points in four functionals, with PBE0's charges and bond orders, in the DFT code, 2 runs (37 to 46 atoms): 178 to 538 s each on 16 vCPUs (AMD EPYC).", "PBE0-D3(BJ) relaxations and vibrations, in the DFT code (9 atoms): 11 s on 4 vCPUs (AMD EPYC).", "single points in four functionals, with PBE0's charges and bond orders, in the DFT code (9 atoms): 22 s on 4 vCPUs (AMD EPYC).", "PBE0 single points without and with spin–orbit coupling, in the DFT code, 2 runs (37 to 46 atoms): 15 to 72 s each on 16 vCPUs (AMD EPYC).", "PBE0 single points without and with spin–orbit coupling, in the DFT code (9 atoms): 4 s on 4 vCPUs (AMD EPYC).", "PBE0-D3(BJ) single points of the two unrelaxed fragments, in the DFT code (37 atoms): 43 s on 16 vCPUs (AMD EPYC)."]}